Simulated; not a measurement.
{"formula": "Ni4Rh2Cu3", "space_group": "C2/m", "property": "plasma frequency and Fermi velocity", "method": {"name": "r²SCAN", "program": "The DFT code and BoltzTraP2 26.3.1", "known_error": "In our tests on 28 metals, its plasma frequencies missed the measured ones by 13% in the median and were mostly too high, most of all in the magnets Fe and FeSn, at 1.7 and 2.6 times the measured."}, "notes": ["BoltzTraP2 interpolated the bands from 4302 irreducible k-points. The sums over the Fermi surface are at 300 K, without spin–orbit coupling. The plasma frequency is Drude's, unscreened. All electrons are taken to have one mean free path λ, which isn't calculated. Correlations that make electrons heavier are left out.", "These are the figures of the magnetic order that is given, and can change much with that order.", "The remaining notes are on the crystal's structure and ground state.", "r²SCAN can give a metal moments that are too large, or that the real one lacks, and can choose the wrong order."], "caution": "The crystal's structure or ground state is in some doubt; see the notes after the results.", "structure": {"cell": {"a": 10.85, "b": 3.58, "c": 5.721, "beta": 108.81}, "sites": [["Ni", "4i", 0.2226, 0, 0.3311], ["Ni", "4i", 0.3286, 0, 0.0021], ["Rh", "4i", 0.4414, 0, 0.6707], ["Cu", "2a", 0, 0, 0], ["Cu", "4i", 0.1155, 0, 0.6723]], "relaxed_in": "r²SCAN", "starting_structure": "a calculated one from the Alexandria database"}, "values": {"plasma_frequency_eV": 4.55, "rms_fermi_velocity_1e5_m_per_s": 3.12, "resistivity_times_mean_free_path_1e-16_ohm_m2": 10.4, "lowest_plasma_frequency_eV": 4.23, "highest_plasma_frequency_eV": 4.86, "resistivity_times_mean_free_path_along_best_axis_1e-16_ohm_m2": 9.79, "resistivity_times_mean_free_path_along_worst_axis_1e-16_ohm_m2": 11.2, "spin_polarisation_of_current_percent": 55}, "ground_state": {"method": "r²SCAN", "program": "dft", "energy_above_hull_meV_per_atom": 60, "magnetic_order": "ferromagnetic"}, "notes_on_the_results": {"notes": ["The plasma frequency is 4.86 eV along b, 4.55 at 2° from the normal to the bc plane and 4.23 at 2° from c, with a root mean square of 4.55.", "The resistivity times λ is 9.79 × 10⁻¹⁶ Ω m² along b, 10.4 at 23° from c and 11.2 at 11° from [101], with a harmonic mean of 10.4.", "The mean plasma frequency is 4.01 eV for the majority spin and 2.15 eV for the minority spin, which add in squares. In these sums the two spins have 0.15 and 0.80 states per eV and atom, with root-mean-square velocities of 6.82 and 1.61 × 10⁵ m/s. With one relaxation time, the current's spin polarisation is 55%, in favour of the majority spin.", "The remaining notes are on the crystal's structure and ground state.", "The ground state leaves out spin–orbit coupling, which is strong on Rh, and can change or remove the moments, and with them the order and any gap."]}, "run_times": {"this_property": ["r²SCAN single point with band energies, 21 runs (9 atoms, 972 k-points, spin-polarised): from 24 s (bands at 279 k-points) to 2.3 min (bands at 378 k-points) on 16 vCPUs, summing to 17 min.", "BoltzTraP2, band interpolation and Boltzmann transport, 3 runs (9 atoms, 18 bands): from 28 s (1,513 irreducible k-points) to 35 s (558 irreducible k-points) on 4 vCPUs (AMD EPYC), summing to 94 s.", "BoltzTraP2, band interpolation and Boltzmann transport (9 atoms, 18 bands, 4,302 irreducible k-points): 71 s on 32 vCPUs (Intel Xeon).", "Together these used 5.2 vCPU-hours."]}}